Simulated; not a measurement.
{"formula": "MgNiMnO(PO4)2", "space_group": "Pnma", "property": "effective masses", "method": {"name": "r²SCAN+U without spin–orbit coupling or phonons, as the bare bands' conductivity masses, averaged over each edge's carriers at 300 K", "program": "The DFT code and BoltzTraP2 26.3.1"}, "notes": ["A carrier's mass is the harmonic mean over directions.", "The distance to the next band is the least at one k-point, among the states within 0.1 eV of the edge.", "A density-of-states mass is that of one band with both spins which would hold as many carriers.", "The moments are held in their order, which a real crystal may have lost at 300 K. Another order, even of nearly the same energy, can halve or double a heavy mass.", "Values are capped at 50 mₑ. A heavier mass is only rough, and the interpolation's noise can make it far too light.", "These masses can depend strongly on the U, and with the same U two codes differed by a quarter in one of our tests. Real carriers in such a crystal may hop as small polarons, which are left out.", "The remaining notes are on the crystal's structure and ground state.", "In our tests on oxides, the gap in r²SCAN with a U missed measured ones by 0.5 eV on average, and was about as often too wide as too narrow.", "r²SCAN+U can choose the wrong magnetic order, or give one to a crystal that really has none."], "caution": "Some of these results are doubtful; see the notes after them.", "structure": {"cell": {"a": 14.07, "b": 6.163, "c": 6.998}, "sites": [["Mg", "4c", 0.2172, 0.25, 0.1085], ["Ni", "4a", 0, 0, 0], ["Mn", "4c", 0.1205, 0.25, 0.6494], ["P", "4c", 0.3032, 0.25, 0.6022], ["P", "4c", 0.4318, 0.25, 0.1317], ["O", "4c", 0.0015, 0.25, 0.5312], ["O", "4c", 0.0615, 0.25, 0.865], ["O", "4c", 0.2284, 0.25, 0.4383], ["O", "4c", 0.2374, 0.25, 0.785], ["O", "4c", 0.4836, 0.25, 0.3213], ["O", "8d", 0.1392, 0.5584, 0.6203], ["O", "8d", 0.1395, 0.5399, 0.1051]], "relaxed_in": "r²SCAN+U (U = 2.4 eV on Ni and 1.7 eV on Mn)", "starting_structure": "a calculated one from the Materials Project"}, "values": {"electron_mass_mₑ": 0.89, "electron_masses_by_direction_mₑ": {"along b": 0.34, "along a": 3.6, "along c": 7.8}, "electron_density_of_states_mass_mₑ": 1.1, "effective_density_of_conduction_states_at_300_K_per_cm3": 2.9e+19, "conduction_bottom_at": "Γ", "distance_to_the_next_conduction_band_of_its_spin_eV": 0.0, "distance_to_the_conduction_bottom_of_the_other_spin_eV": 1.53, "hole_mass_mₑ": 12, "hole_masses_by_direction_mₑ": {"along b": 4.8, "along a": 34, "along c": "over 50"}, "hole_density_of_states_mass_mₑ": 6.4, "effective_density_of_valence_states_at_300_K_per_cm3": 4.1e+20, "valence_top_at": "Γ", "distance_to_the_next_valence_band_of_its_spin_eV": 0.0, "distance_to_the_valence_top_of_the_other_spin_eV": 0.13}, "ground_state": {"method": "r²SCAN+U", "program": "dft", "energy_above_hull_meV_per_atom": 55, "magnetic_order": "ferrimagnetic", "kind_of_order_is_decided_in_this_method": false}, "notes_on_the_results": {"notes": ["Holes, whose edge lies at Γ: 4.77 mₑ along b, 33.9 along a and 81 along c, with a harmonic mean of 11.9. Their density-of-states mass, that of one band with both spins which would hold as many carriers as all their valleys do, is 6.40 mₑ. At the edge's own wavevector, the next band of its spin lies 0.05 eV lower. Among the states within 0.1 eV of the edge, that vertical distance falls to zero. The other spin's edge lies about 0.13 eV lower.", "The gap of these bands, 1.07 eV, is well under HSE06's, 2.22, but HSE06 can overstate the gaps of such compounds, so either may be the nearer.", "The remaining notes are on the crystal's structure and ground state.", "The magnetic order is undecided, since the lowest states are too close to rank with confidence.", "The gap depends on the order: in r²SCAN+U and on the same k-points, another state, with opposed spins and no net moment, has a gap that is 0.19 eV wider."], "on_the_method": {"known_error": "We have no test on magnets or on bands as narrow as its holes', whose masses depend strongly on the functional and the U, and whose real carriers often hop as small polarons."}}, "run_times": {"this_property": ["r²SCAN+U single point with band energies, 10 runs (56 atoms, 64 k-points, spin-polarised): from 35 s (bands at 27 k-points) to 5.7 min (bands at 160 k-points) on 16 vCPUs, summing to 34 min.", "BoltzTraP2, band interpolation and Boltzmann transport (56 atoms, 12 bands, 661 irreducible k-points): 12 s on 4 vCPUs (AMD EPYC).", "Together these used 9.0 vCPU-hours."]}}